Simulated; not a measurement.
{"property": "binding of a point defect to a dislocation", "host": "GaAs", "host_structure": "zinc-blende", "dislocation": "90° Shockley partial", "burgers_vector": "1/6⟨112⟩, 2.31 Å long", "line": "⟨110⟩", "glide_plane": "{111}", "core": "As core", "form": "glide set, with the double-period reconstruction", "defect": "Ti in place of Ga", "series": ["Substitutes for Ga, and its vacancy, at the 90° Shockley partial (As core; double period) in GaAs, by defect", "Ti in place of Ga at the dislocations of GaAs, by dislocation"], "definition": "The defect's energy in the perfect crystal less that at its best place found at the core, each over the same cell without it, so that a positive value means attraction. The defect is defined by the atoms added and removed, and may take any shape. The main value has the Fermi level at the middle of each method's own gap, and on each side the charge that HSE06 makes stable there, among those found. The cores' own bands keep their filling.", "cell": "A periodic cell of 576 atoms, 16.0 Å long along the line, has two straight dislocations of opposite sign, joined by a ribbon of intrinsic stacking fault. Each lies 20 Å from the nearest other, and the cell was strained to cancel its mean stress, except along the line. The two cores are chemically unlike, and can carry opposite charges, which shifts each one's electrostatic potential. One dislocation takes the defect.", "method": "Plane-wave PAW DFT in our DFT code, at 0 K, with no vibrations or spin–orbit coupling. Every run has a cutoff of 330 eV (the middle of its fade, and below the program's default for many elements), with our DFT code's larger frozen core for As, and Gaussian smearing of 0.01 eV. r²SCAN relaxed the structures, at its own lattice. The values in HSE06 and a dielectric-dependent r²SCAN hybrid (8.6% exact exchange, which is 1/ε∞ in r²SCAN) are single points on those. Each supercell's energy follows our DFT code's search for lower electronic states, magnetic ones included. The reference is a perfect supercell of 576 atoms with the same length along the line. Forces are under 0.02 eV/Å, at the k-point (¼, ¼, ¼). Charged cells have Kumagai and Oba's correction, with r²SCAN's static permittivity (a mean of 13.7), and the two cells are aligned by the potential at the atoms farthest from the cores. A charge counts only where our own test finds its carriers bound to the defect, and not spread through the cell or along a core. A carrier that only a hybrid's own relaxation would trap is missed.", "search": "At the core the learned potential PET-MAD made 65 relaxations, from unlike sites and from random leaps. At each charge of the main search another learned potential relaxed 45 starts. DFT relaxed 27 structures: the lowest of those and some sites picked for their strain or bonding, and at other charges its own lowest and some with a bond opened, and some for their likeness to the crystal's best, and some from forms that were found for like defects or in other cells. The perfect crystal was searched likewise, with 3 in DFT.", "known_errors": "This kind of calculation missed its small check against measurements. In Si, r²SCAN binds neutral O 44% and neutral B 90% more strongly than measured, and neutral Au 53% more weakly, though measurements average over sites. A weaker check of sites, mostly against images of nitride alloys, passed with 9 of 10: in eight cases in GaN, AlN and diamond (four from one experiment) r²SCAN puts the solute on the observed side of the core, as its size alone would, and in GaN it picks the dislocation that gathers more Al, but not the one that gathers more Mg. Binding energies in other hosts, and the charge levels, are unchecked. In 15 repeats, a cell with 1.8 times the atoms changed r²SCAN's binding by 0.025 eV (3%) on average, and by up to 0.08 eV (20%) for a charged dopant in GaAs. In 5, a longer line changed it by 0.016 eV (1%) on average. In 29 random cases, two searches from different seeds, one twice as wide and neither with exchanges of atoms, gave main values within 0.05 eV in 25. For a vacancy and an interstitial in SiC they differed by 0.6 and 0.7 eV (19 and 66%). In 6 cases the energy at some charge differed by over 0.1 eV, so the other charges and the levels are less sure. On 67 bindings in 14 semiconductors, r²SCAN in VASP differed by 0.024 eV (2%) on average, and at most by 0.18 eV (43%), for Cu in InP. That leaves out five in which VASP ended in another spin state, and those in which it gave no value. In 58 tests of r²SCAN, PBEsol and RPBE on small cells, these settings gave forces within 0.5% of those at 600 eV with the default cores.", "doubts": ["A charged defect's binding here includes the electrostatic potential of a charged line, which depends on the distance to the other core, and in a real crystal on its screening."], "charge": {"at_the_core": -2, "in_the_perfect_crystal": 0}, "binding_energy_eV": {"r²SCAN": 1.24, "HSE06": 1.12, "dielectric-dependent r²SCAN hybrid": 1.22}, "agreement": "All find attraction. They span 0.12 eV, or 10% of their mean size.", "by_charge": {"+1": {"r²SCAN at the core": "4 As at 2.44–2.46 Å, 0.0 μB, but not stable while the clean core is neutral, so the core itself may hold these carriers", "r²SCAN in the perfect crystal": "4 As at 2.47–2.48 Å, 0.0 μB"}, "0": {"r²SCAN at the core": "4 As at 2.51–2.55 Å, 1.0 μB, and metastable, as freeing carriers to a band gains 0.10 eV", "r²SCAN in the perfect crystal": "4 As at 2.51 Å, 1.0 μB"}, "−1": {"r²SCAN at the core": "5 As at 2.35–2.84 Å, 0.0 μB", "r²SCAN in the perfect crystal": "4 As at 2.52 Å, 2.0 μB", "binding_eV": {"r²SCAN": 1.55, "HSE06": 1.24}}, "−2": {"r²SCAN at the core": "5 As at 2.57–2.91 Å, 1.0 μB", "r²SCAN in the perfect crystal": "not calculated"}, "−3": {"r²SCAN at the core": "5 As at 2.61–2.80 Å, 2.0 μB, but not stable while the clean core is neutral, so the core itself may hold these carriers", "r²SCAN in the perfect crystal": "not calculated"}}, "charge_levels": {"about": "Transitions between the charges that count, in eV above the perfect crystal's valence edge, so with no shallow, hydrogen-like ones. HSE06 has only the charges that r²SCAN makes stable, or nearly so, in or near its gap, at the core or in the crystal. The core's are given only within the window in which the clean core stays neutral, as judged by the clean array's bands and by opening a bond to trap two carriers. Here it's narrowed by a deeper trap, which separate runs found by relaxing a guest's charged form without the guest.", "r²SCAN": {"crystal's_gap": 0.96, "in_the_perfect_crystal": {"+1/0": 0.37}, "window": [0.2, 0.51], "at_the_core": {"−1/−2": 0.28}, "binding_eV_with_the_Fermi_level_at_the_window's_ends": [0.59, 1.3]}, "HSE06": {"crystal's_gap": 1.36, "in_the_perfect_crystal": {"+1/0": 0.29, "0/−1": 1.17}, "window": [0.25, 0.78], "at_the_core": {"0/−2": 0.34}, "binding_eV_with_the_Fermi_level_at_the_window's_ends": [0.4, 1.32]}}, "by_place": {"about": "r²SCAN's binding at each unlike place that it relaxed, with the charge 0 there and in the perfect crystal. It leaves out 1 where the defect didn't hold that charge or the other dislocation changed, which may be lower.", "columns": ["x from the core's middle (Å)", "y", "the clean site's volume (% over the crystal's)", "nearest atoms", "binding (eV)"], "rows": [[-0.4, 0.5, 3.0, "4 As at 2.51–2.55 Å", 0.46], [1.1, 0.7, 3.0, "4 As at 2.52–2.56 Å", 0.39], [-1.0, 3.6, 4.6, "4 As at 2.49–2.57 Å", 0.36], [2.5, 3.6, 6.0, "4 As at 2.52–2.59 Å", 0.3], [-11.3, -9.4, 0.1, "4 As at 2.50–2.51 Å", 0.01, "between the dislocations"], [-2.1, -6.3, -3.8, "4 As at 2.47–2.49 Å", -0.09]]}, "structures_in_r²SCAN": {"about": "Of the main states. Atoms are given in Å from the guest, with z along the line, and at the core y normal to {111}. The crystal's nearest neighbours are 2.45 Å apart. A Löwdin charge depends on its basis, and suits only a comparison of the two places.", "clean_core": {"period_ang": 8.02, "in_8.02_ang_of_line": {"rings_of_3_4_5_or_7_atoms": {"5": 4, "7": 8}, "atoms_without_their_four_usual_neighbours": {"As bonded to 1 As and 3 Ga": 4}}, "shortest_and_longest_bonds_ang": {"Ga–As": [2.39, 2.58], "As–As": [2.51, 2.51]}, "least_and_greatest_bond_angle_deg": [94, 133]}, "at_the_core": {"ang_from_the_core's_middle": 3.3, "side": "level with its middle", "clean_site's_Voronoi_volume_percent_over_the_crystal's": -2.2, "clean_site's_neighbours": {"As": 4}, "electron's_potential_energy_at_the_clean_site_over_the_far_atoms'_eV": -0.22, "nearest_atoms": "5 As at 2.57–2.91 Å", "ang_off_its_site": 1.04, "host_atoms_that_moved_over_0.3_bonds": 3, "Lowdin_charge_e": 0.9, "moment_added_to_the_cell_muB": 1.0, "guest's_Hirshfeld_moment_muB": 0.88, "charge_correction_eV": 0.18, "atoms": ["Ti 0.00 0.00 0.00", "As -0.34 -0.82 2.41", "As 0.36 2.54 0.00", "As -0.39 -0.80 -2.42", "As -2.60 -0.70 0.06", "As 2.85 -0.61 0.00", "Ga 0.17 -3.19 -2.07", "Ga 0.20 -3.21 2.10", "Ga -0.87 3.36 -1.99", "Ga -0.83 3.38 2.02", "As 1.28 -3.91 0.01", "Ga 1.08 0.24 4.05", "Ga -3.82 0.16 -1.83", "Ga -3.78 0.19 1.97", "Ga 0.79 0.20 -4.27", "Ga -3.02 -3.13 0.06", "Ga 2.73 3.46 0.00"]}, "in_the_perfect_crystal": {"nearest_atoms": "4 As at 2.51 Å", "ang_off_its_site": 0.0, "host_atoms_that_moved_over_0.3_bonds": 0, "Lowdin_charge_e": 0.92, "moment_added_to_the_cell_muB": 1.0, "guest's_Hirshfeld_moment_muB": 0.88, "relaxation_volume_from_the_cell's_pressure_ang3": 5.9, "atoms": ["Ti 0.00 0.00 0.00", "As 1.20 -0.85 -2.04", "As -0.02 2.51 0.00", "As 1.20 -0.85 2.04", "As -2.37 -0.82 0.00", "Ga 0.00 0.00 4.02", "Ga 0.00 0.00 -4.02", "Ga 2.32 3.28 0.00", "Ga -2.32 -3.28 0.00", "Ga -1.17 3.30 -2.01", "Ga -1.17 3.30 2.01", "Ga -3.50 0.00 -2.01", "Ga -3.50 0.00 2.01", "Ga 3.50 -0.01 2.02", "Ga 1.17 -3.30 -2.02", "Ga 3.50 -0.01 -2.02", "Ga 1.17 -3.30 2.02"]}}, "run_times": ["r²SCAN relaxation of the host alone in the dipole's cell, with a search for lower electronic states, in our DFT code (576 atoms): 49 s on one H100.", "a search of a defect's sites and shapes, with the learned potential PET-MAD, 2 runs (576 atoms): 213 to 218 s each on 16 vCPUs (AMD EPYC).", "r²SCAN relaxation of the defect in the dipole's cell, with a search for lower electronic states, in our DFT code, 25 runs (576 atoms): 89 to 226 s each on one H100.", "relaxations with a learned potential, and not DFT, 8 runs (576 atoms): 4 to 11 s each on one shared H100.", "r²SCAN relaxation of the defect in the dipole's cell, with a search for lower electronic states, in our DFT code, 2 runs (576 atoms): 2,273 to 2,852 s each on 60 vCPUs (AMD EPYC, Intel Xeon).", "r²SCAN relaxation of the host after the guest has left, in the dipole's cell, with a search for lower electronic states, in our DFT code, 5 runs (576 atoms): 66 to 88 s each on one H100.", "HSE06 single point of the defect in the dipole's cell, with a search for lower electronic states, in our DFT code, 5 runs (576 atoms): 140 to 378 s each on one H100.", "HSE06 single point of the host alone in the dipole's cell, with a search for lower electronic states, in our DFT code (576 atoms): 87 s on one H200.", "r²SCAN relaxation of carriers that the clean core traps, in the dipole's cell, with a search for lower electronic states, in our DFT code, 2 runs (576 atoms): 57 to 72 s each on one H200.", "HSE06 single point of carriers that the clean core traps, in the dipole's cell, with a search for lower electronic states, in our DFT code (576 atoms): 92 s on one H200.", "dielectric-dependent r²SCAN hybrid single point of the defect in the dipole's cell, with a search for lower electronic states, in our DFT code (576 atoms): 282 s on one H100.", "dielectric-dependent r²SCAN hybrid single point of the host alone in the dipole's cell, with a search for lower electronic states, in our DFT code (576 atoms): 120 s on one H200.", "r²SCAN relaxation of the host alone in the perfect supercell, with a search for lower electronic states, in our DFT code (576 atoms): 41 s on one H100.", "r²SCAN relaxation of the defect in the perfect supercell, with a search for lower electronic states, in our DFT code, 3 runs (576 atoms): 82 to 144 s each on one H100.", "HSE06 single point of the defect in the perfect supercell, with a search for lower electronic states, in our DFT code, 3 runs (576 atoms): 124 to 428 s each on one H100.", "HSE06 single point of the host alone in the perfect supercell, with a search for lower electronic states, in our DFT code (576 atoms): 87 s on one H200.", "dielectric-dependent r²SCAN hybrid single point of the defect in the perfect supercell, with a search for lower electronic states, in our DFT code (576 atoms): 572 s on one H100.", "dielectric-dependent r²SCAN hybrid single point of the host alone in the perfect supercell, with a search for lower electronic states, in our DFT code (576 atoms): 114 s on one H200."]}